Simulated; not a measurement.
{"formula": "La6PtAu2N", "space_group": "P2_1/c", "property": "magnetic ground state among collinear orders", "method": {"name": "r²SCAN", "program": "dft", "known_error": "On metals with no moment on V to Ni or in an f shell in our tests, it told rightly whether a magnet has a net moment or is an antiferromagnet in 4 of 7, gave moments to 7 of 18 that have no magnetic order, and made weak magnets' moments several times too large. Its competing phases and elements may have used any of our builds. Put on one zero, their energies agreed within 0.13 meV per atom in nine of ten, but about one magnetic run in fifty ended in another state."}, "notes": ["The values with spin–orbit coupling rest on a further run, with no atom moved and the spins started along c. All the others leave it out."], "structure": {"cell": {"a": 6.975, "b": 7.657, "c": 12.547, "beta": 121.91}, "sites": [["La", "4e", 0.1366, 0.0327, 0.2682], ["La", "4e", 0.2588, 0.6726, 0.0633], ["La", "4e", 0.3922, 0.2103, 0.0592], ["Pt", "2a", 0, 0, 0], ["Au", "4e", 0.3166, 0.0956, 0.7652], ["N", "2d", 0.5, 0, 0.5]], "relaxed_in": "r²SCAN", "starting_structure": "a calculated one from the Alexandria database"}, "values": {"magnetic_order": "ferromagnetic", "kind_of_order_is_decided_in_this_method": false, "net_moment_μB_per_formula_unit": 0.43, "magnetisation_T": 0.018, "spin_polarisation_at_fermi_level_percent": -7, "with_spin_orbit": {"net_spin_moment_μB_per_formula_unit": 0.4}, "without_it_on_the_same_k_points": {"net_spin_moment_μB_per_formula_unit": 0.39}}, "ground_state": {"method": "r²SCAN", "program": "dft", "energy_above_hull_meV_per_atom": 54}, "notes_on_the_results": {"notes": ["The polarisation is averaged over about 0.1 eV, and is negative since it favours the minority spin.", "The magnetic order is undecided, since a rougher run with opposed spins, which are slight within the atomic spheres, ended near or below parallel spins and wasn't followed up. The values are for the lowest of the other states. The pairs that N bridges at over 140° are La–N–La at 5.14 Å (180°) and 5.35 Å (180°). The moment lies between the atoms. DFT often gives a metal weak moments that the real one lacks, so this one's may not be real.", "No state is clearly lower than this one, of those found from eight collinear starts. One rougher run, whose opposed spins are slight within the atomic spheres, ended 0.4 meV per magnetic atom below parallel spins, and isn't counted among the other states. The atoms that count as magnetic here are 2/3 of the La."]}}